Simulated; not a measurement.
{"formula": "Sr2TiO4", "space_group": "I4/mmm", "property": "self-trapping of a carrier as a small polaron", "of": {"carrier": "electron"}, "method": {"name": "r²SCAN supercell at one k-point, searched from several distortions in PBEsol, with the carrier's self-interaction avoided by taking its energy from an orbital of the distorted, neutral cell and its forces from a run with a twentieth of it", "program": "VASP 6.6.1, with our DFT code for the permittivities", "known_error": "In 34 cases in oxides and halides, of which only three were free holes, it agreed with measurement on whether a carrier traps itself."}, "notes": ["A starting distortion around a single atom was calculated for Ti, and for no other element.", "The remaining notes are on the crystal's structure and ground state.", "The gap in r²SCAN is typically 20 to 30% too narrow, by our tests."], "caution": "The crystal's structure or ground state is in some doubt; see the notes after the results.", "structure": {"cell": {"a": 3.889, "c": 12.584}, "sites": [["Sr", "4e", 0, 0, 0.3547], ["Ti", "2a", 0, 0, 0], ["O", "4c", 0, 0.5, 0], ["O", "4e", 0, 0, 0.1579]], "relaxed_in": "r²SCAN", "starting_structure": "a measured one from the Crystallography Open Database"}, "values": {"trapping_energy_eV": 0.0}, "ground_state": {"method": "r²SCAN", "program": "our DFT code", "energy_above_hull_meV_per_atom": 0, "magnetic_order": "none"}, "notes_on_the_results": {"notes": ["The supercell has 63 atoms, and its images lie 10.4 Å apart. In that cell, at one mean-value k-point, away from Γ, VASP relaxed two starting distortions with PBEsol, in which none bound the electron, and then the likeliest of them with r²SCAN. In r²SCAN, at that k-point, the undistorted cell's lowest empty orbital is 91% on Ti and 7% on O, counting only what lies within spheres about the atoms, which would miss much of it if it is s-like.", "No self-trapped electron was found. From the likeliest starting structure it spread too far to count as localised in both functionals, even when the forces that it exerts on the atoms were artificially increased. So the trapping energy is given as 0. A large polaron, wider than the cell, isn't ruled out.", "The remaining notes are on the crystal's structure and ground state.", "Learned potentials relaxed some other structures of this formula and put them higher, and DFT didn't calculate them, so one may still be lower."]}, "run_times": {"this_property": ["Our DFT code, r²SCAN single point (7 atoms, 100 k-points): 4 s on 4 vCPUs (Intel Xeon 6975P-C).", "Our DFT code, r²SCAN DFPT Γ-point phonons, permittivity and Born charges with their ground state (7 atoms, 147 k-points, further k-points of its own for the field's response): 22 s on 4 vCPUs (Intel Xeon 6975P-C).", "pydefect, finite-size charge corrections, 3 runs: 2 to 3 s each on 4 vCPUs (AMD EPYC), summing to 7 s."]}}